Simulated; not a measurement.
{"formula": "Cu2CdGeS4", "space_group": "Pmn2_1", "property": "relaxed structure and ground state", "method": {"name": "B3LYP", "program": "dft", "in_general": "The crystal is relaxed with density functional theory in a plane-wave PAW code, using B3LYP, a hybrid functional that was fitted to molecules, with a fifth of exact exchange, with spin. DFT starts from a learned potential's guess (PET-MAD or PET-OMat) where that lies near the starting structure, and from the starting structure too where the guess goes far. A few collinear magnetic orders are tried wherever a moment survives, and the relaxation keeps the starting symmetry unless such an order lowers it. All this is at 0 K, for perfectly ordered crystals, without zero-point energy, spin–orbit coupling, a Hubbard U or long-range dispersion forces. Here r²SCAN relaxes each crystal first and searches its magnetic orders. B3LYP then relaxes it again on a coarser k-mesh, and its energy is corrected to the usual mesh by the change that r²SCAN shows between the two. In HSE06, where we tested it, that leaves an error of about 2 meV per atom in an insulator, and up to 20 in a metal. Where both functionals give a crystal no moments and a gap of over 0.15 eV, and r²SCAN shows that the coarser mesh displaces its structure, that is corrected in the same way."}, "values": {"volume_Å3_per_atom": 21.19, "density_g_per_cm3": 4.31, "formation_energy_eV_per_atom": -0.552, "band_gap_eV": 1.76, "least_direct_gap_eV": 1.76, "magnetic_order": "none"}, "structure": {"cell": {"a": 7.856, "b": 6.715, "c": 6.427}, "sites": [["Cu", "4b", 0.2494, 0.1725, 0], ["Cd", "2a", 0, 0.3436, 0.4972], ["Ge", "2a", 0, 0.6772, 0.9963], ["S", "2a", 0, 0.3528, 0.8995], ["S", "2a", 0, 0.6992, 0.3483], ["S", "4b", 0.2292, 0.8405, 0.8683]], "relaxed_in": "B3LYP", "starting_structure": "a measured one from the Crystallography Open Database", "before_relaxation": {"space_group": "Pmn2_1", "cell": {"a": 7.692, "b": 6.555, "c": 6.299}, "sites": [["Cu", "4b", 0.248, 0.176, 0], ["Cd", "2a", 0, 0.348, 0.495], ["Ge", "2a", 0, 0.679, 0.99], ["S", "2a", 0, 0.351, 0.894], ["S", "2a", 0, 0.699, 0.338], ["S", "4b", 0.226, 0.844, 0.859]]}}, "measured": ["Measured at an unlisted temperature: a = 7.692 Å, b = 6.555 Å and c = 6.299 Å (Parthé et al., Acta Crystallographica B 25, 1164, 1969; COD 2107119). The relaxed volume is 6.8% larger. In the measured cell, the relaxed fractional coordinates put every atom within 0.05 Å of its measured place."], "notes_on_the_results": {"notes": ["Relaxed Cu₂CdGeS₄: space group Pmn2_1, 16 atoms in the primitive cell, 21.19 Å³ per atom, 4.31 g/cm³", "Neighbours: Cu has 4 S (1 at 2.36, 1 at 2.37 and 2 at 2.39 Å) [CuS₄ tetrahedron, angles 104 to 113°]. Cd has 4 S (1 at 2.57, 1 at 2.59 and 2 at 2.60 Å) [CdS₄ tetrahedron]. Ge has 4 S (2 at 2.26 and 2 at 2.27 Å) [GeS₄ tetrahedron, angles 105 to 111°]. S1 has 1 Ge at 2.27 Å, 2 Cu at 2.39 Å and 1 Cd at 2.59 Å. S2 has 1 Ge at 2.27 Å, 2 Cu at 2.36 Å and 1 Cd at 2.57 Å. S3 has 1 Ge at 2.26 Å, 2 Cu at 2.37 and 2.39 Å and 1 Cd at 2.60 Å. The shortest Cu–Cd distance is 3.80 Å, Cu–Ge 3.86 Å, Cd–Ge 3.91 Å and Cu–Cu 3.92 Å.", "Formation energy: −0.552 eV per atom, from fcc Cu (space group Fm-3m), hcp Cd (space group P6_3/mmc), Ge (space group Fd-3m) and orthorhombic S₈ (space group Fddd).", "Magnetism: no moments. No lower state with moments came from a search in r²SCAN, or from a start with high spins in B3LYP.", "r²SCAN had relaxed the crystal to 19.79 Å³ per atom.", "Band gap (B3LYP): 1.76 eV, direct, at Γ. On this structure r²SCAN's gap is 0.61 eV, and direct."]}, "run_times": {"this_calculation": ["r²SCAN single point (16 atoms, 36 k-points, spin-polarised): 7 s on 16 vCPUs (AMD EPYC).", "r²SCAN single point, 4 runs (16 atoms): from 16 s (36 k-points) to 47 s (128 k-points) on 4 vCPUs, summing to 2.4 min.", "r²SCAN relaxation (16 atoms, 72 k-points, 4 steps): 25 s on 4 vCPUs (AMD EPYC 9R45).", "B3LYP single point, 3 runs (16 atoms): from 45 s (36 k-points) to 73 s (54 k-points) on 16 vCPUs, summing to 2.9 min.", "B3LYP single point, 2 runs (16 atoms, 36 k-points): 2.0 min and 4.5 min (spin-polarised) on 16 vCPUs (Intel Xeon).", "PBEsol+U single point (16 atoms, 8 k-points, spin-polarised): 10 s on 4 vCPUs (Intel Xeon 6975P-C).", "B3LYP relaxation (16 atoms, 36 k-points, 6 steps): 3.2 min on 16 vCPUs (Intel Xeon).", "r²SCAN single point with band energies (16 atoms, 72 k-points, bands at 92 k-points): 52 s on 16 vCPUs (Intel Xeon).", "r²SCAN single point with band energies (16 atoms, 72 k-points, bands at 4 k-points): 24 s on 4 vCPUs (AMD EPYC).", "B3LYP single point with band energies (16 atoms, 54 k-points, bands at 1 k-point): 47 s on 16 vCPUs (AMD EPYC).", "Together these used 4.0 vCPU-hours."]}}